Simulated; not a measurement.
{"formula": "AlSnSe2", "space_group": "I4/mcm", "property": "Bader charges", "method": {"name": "r²SCAN+rVV10, with Bader's analysis of the density", "program": "our DFT code", "known_error": "In our tests on over 100 crystals, our DFT code's and VASP's mean charges of an element differed by 0.01 e in the median, and by about 0.3 e at most, in perchlorates, where our DFT code's match a calculation with all the electrons."}, "notes": ["A Bader charge is not an oxidation state: in a salt it's usually smaller, and in an alloy it also counts how the atoms share the space.", "Our own script averages the atoms' charges, and gives any maximum of the density on a bond between two like atoms of a non-metal or metalloid to those atoms.", "Electrons between the atoms, as in an electride, count as an atom's unless the density has a maximum there.", "The values leave out spin–orbit coupling."], "values": {"mean_charges_e": {"Al": 2.21, "Sn": 0.53, "Se": -1.37}, "mean_basin_volumes_Å3": {"Al": 6.4, "Sn": 27.8, "Se": 35.0}}, "structure": {"cell": {"a": 8.138, "c": 6.295}, "sites": [["Al", "4b", 0, 0.5, 0.25], ["Sn", "4c", 0, 0, 0], ["Se", "8h", 0.1591, 0.6591, 0]], "relaxed_in": "r²SCAN+rVV10", "starting_structure": "a calculated one from the Alexandria database"}, "ground_state": {"method": "r²SCAN+rVV10", "program": "our DFT code", "energy_above_hull_meV_per_atom": 75, "magnetic_order": "none"}, "repeats": [{"of": "Bader's analysis", "report": ["The program critic2 divided VASP's r²SCAN+rVV10 density of our DFT code's structure among the atoms by Bader's method.", "Bader charges, in e, as each element's mean: Al +2.16, Sn +0.53 and Se −1.34."]}], "run_times": {"this_property": ["Our DFT code, r²SCAN+rVV10 single point with Bader charges (8 atoms, 8×8×8 k-mesh): 24 s on 4 vCPUs (AMD EPYC)."]}}